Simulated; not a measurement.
{"formula": "Sr2PaNpO6", "space_group": "P2_1/c", "property": "relaxed structure and formation energy", "method": {"name": "r²SCAN+U (U = 1 eV on Np)", "program": "dft", "known_error": "On 18 oxides and halides of Np and Pu in our tests, each left out of the fit of its elements' energies, it missed measured formation enthalpies by 0.04 eV per atom on average, but, partly against estimated enthalpies, it put some halides 0.05 to 0.27 too low."}, "notes": ["A learned potential took the relaxation's first steps, and DFT finished it. No distortion of lower symmetry was looked for, except any that an order of spins or orbitals brings, so the crystal may be unstable against one.", "The values with spin–orbit coupling rest on a further run, with no atom moved and the spins started along c. All the others leave it out.", "The hull is built from a list of measured and predicted phases of these elements, in the same method. Most of those were relaxed by a learned potential and then loosely by DFT, which in a few left the potential's cell as it was.", "The energies of the metals with a U, and of O₂, F₂ and Cl₂, each have a shift that is fitted to measured formation enthalpies.", "A label such as O1 counts that element's sites, in the structure's order.", "Our list of phases has no other structure of this formula, so none was compared.", "Few compounds of Pa have been made, so a missing competing phase is likelier than usual.", "The moments on neptunium are the spins alone, without the orbital moment, which opposes the spin and is usually as large or larger. The real moments on neptunium, and their order, may be quite different, or they may vanish.", "Protactinium and neptunium have no stable isotopes, so this crystal is radioactive.", "Its two gaps alone don't show whether spin–orbit coupling has inverted the bands.", "The formation energy isn't corrected for spin–orbit coupling.", "In our tests on NpO₂ and PuO₂, the gap in r²SCAN+U was 0.9 to 1.4 eV too narrow (against the measured gaps in McCleskey et al., J. Appl. Phys. 113, 013515, 2013).", "With spin–orbit coupling a gap in r²SCAN+U is usually too narrow, unless the bands are inverted, so it needn't be nearer the real one than the gap without.", "r²SCAN+U can choose the wrong magnetic order, or give one to a crystal that really has none."], "caution": "Some of these results are doubtful; see the notes after them.", "values": {"formation_energy_eV_per_atom": -3.567, "energy_above_hull_meV_per_atom": 2, "band_gap_eV": 0.89, "gap_is_direct": false, "least_direct_gap_eV": 0.92, "density_g_per_cm3": 7.52, "volume_Å3_per_atom": 16.33, "magnetic_order": "ferromagnetic", "kind_of_order_is_decided_in_this_method": false, "net_moment_μB_per_formula_unit": 4.0, "band_gap_with_spin_orbit_eV": 0.62, "dimensions_of_bonding": 3, "is_polar": false, "nearest_neighbours_Å": {"Pa–O": 2.17, "Np–O": 2.36, "Sr–O": 2.5}, "neighbours": {"Sr": "8 O at 2.50 to 3.24 Å [1 more O at 3.69 Å]", "Pa": "6 O (2 at 2.17, 2 at 2.20 and 2 at 2.21 Å) [PaO₆ octahedron]", "Np": "6 O (2 at 2.36, 2 at 2.38 and 2 at 2.40 Å) [NpO₆ octahedron, angles 85 to 95°]", "O1": "1 Pa at 2.20 Å, 1 Np at 2.40 Å and 2 Sr at 2.50 and 2.60 Å", "O2": "1 Pa at 2.21 Å, 1 Np at 2.38 Å and 3 Sr (1 at 2.53, 1 at 2.79 and 1 at 3.24 Å)", "O3": "1 Pa at 2.17 Å, 1 Np at 2.36 Å and 3 Sr (1 at 2.51, 1 at 2.95 and 1 at 3.01 Å)"}, "shortest_distances_of_other_pairs_Å": {"Sr–Np": 3.52, "Sr–Pa": 3.58}, "lowest_mixture_of_other_formulas": [{"formula": "Sr4Pa2O9", "space_group": "P2_1/c", "share_of_atoms": 0.75, "formation_energy_eV_per_atom": -3.625, "structure_is_by_analogy": true}, {"formula": "Np2O3", "space_group": "Ia-3", "share_of_atoms": 0.25, "formation_energy_eV_per_atom": -3.405, "structure_is_by_analogy": true}], "energy_above_that_mixture_meV_per_atom": 2}, "structure": {"cell": {"a": 6.043, "b": 6.24, "c": 10.538, "beta": 124.71}, "sites": [["Sr", "4e", 0.2687, 0.0485, 0.7556], ["Pa", "2a", 0, 0, 0], ["Np", "2d", 0.5, 0, 0.5], ["O", "4e", 0.125, 0.0548, 0.2384], ["O", "4e", 0.2573, 0.7131, 0.0691], ["O", "4e", 0.3465, 0.1861, 0.0524]], "relaxed_in": "r²SCAN+U (U = 1 eV on Np)", "before_relaxation": {"source": "a calculated one from the Alexandria database", "space_group": "P2_1/c", "cell": {"a": 6.064, "b": 6.217, "c": 10.573, "beta": 124.94}, "sites": [["Sr", "4e", 0.2631, 0.0446, 0.7504], ["Pa", "2a", 0, 0, 0], ["Np", "2d", 0.5, 0, 0.5], ["O", "4e", 0.1376, 0.0448, 0.2447], ["O", "4e", 0.2561, 0.7084, 0.0594], ["O", "4e", 0.3493, 0.198, 0.0562]]}}, "notes_on_the_results": {"notes": ["The lowest orders that were compared lie within 1 meV per magnetic atom of each other, so in this method the crystal would order only below about 10 K, if at all, unless other pairs of spins couple more strongly.", "Through its 8 O, Sr shares faces with 1 Pa and 1 Np, edges with 4 Sr, 2 Pa and 2 Np, and corners with 6 Sr, 1 Pa and 1 Np. Through its 6 O, Pa shares faces with 2 Sr, edges with 4 Sr, and corners with 2 Sr and 6 Np. Through its 6 O, Np shares faces with 2 Sr, edges with 4 Sr, and corners with 2 Sr and 6 Pa.", "The formation energy is relative to fcc Sr (ferromagnetic in r²SCAN, unlike the real metal; the moments lower that metal by about 8 meV per Sr atom), tetragonal Pa, Np's fitted energy and O₂'s fitted energy.", "The magnetic order is undecided, since the lowest states are too close to rank with confidence.", "The gap depends on the order: in r²SCAN+U and on the same k-points, another state, with opposed spins and no net moment, has a gap that is 0.06 eV wider.", "Occupations of the f shells' natural orbitals, out of 1 for each spin, with U = 1 eV on Np: Np, majority 0.99 × 2, 0.98, 0.97, 0.05 × 2, 0.02 and minority 0.05 × 2, 0.04, 0.02 × 2, 0.01, 0.00. These 5f orbitals are found without spin–orbit coupling, which would mix them, so the real states are combinations of them.", "The electrons with a U may settle in several states, and this is the lowest that a search found in this cell.", "The band gap is indirect, from the zone-boundary point k = (0.5, 0.5, −0.5) to the zone-boundary point k = (0.5, 0, 0). Both edges of the gap belong to the majority spin. The least direct gap within one spin lies at the zone-boundary point k = (0.5, 0, 0). Here k is in the reciprocal axes of the conventional cell."]}, "run_times": {"relaxation_and_ground_state": ["The learned potential PET-OMat, first guess at the structure, which DFT may not use (20 atoms): 8 s on 4 vCPUs (AMD EPYC).", "r²SCAN+U single point, 4 runs (20 atoms, spin-polarised): from 67 s (18 k-points, light settings) to 18 min (36 k-points) on 4 vCPUs (Intel Xeon), summing to 22 min.", "r²SCAN+U single point, 15 runs (spin-polarised): from 44 s (20 atoms, 60 k-points, light settings) to 10 min (40 atoms, 54 k-points) on 16 vCPUs, summing to 42 min.", "r²SCAN+U search for the lowest filling of the orbitals, 2 runs (20 atoms, 8 k-points, spin-polarised, light settings): 1.8 to 9.6 min each on 4 vCPUs (Intel Xeon).", "r²SCAN+U relaxation (20 atoms, 75 k-points, spin-polarised, 8 steps): 4.7 min on 16 vCPUs (Intel Xeon).", "r²SCAN+U single point with band energies, 3 runs (20 atoms, spin-polarised): from 41 s (36 k-points, bands at 17 k-points) to 1.8 min (108 k-points, bands at 140 k-points) on 16 vCPUs (Intel Xeon), summing to 4.2 min.", "r²SCAN+U+SOC single point with band energies, 2 runs (20 atoms, 36 k-points): 9.4 min (bands at 17 k-points) and 16 min (with a search for the band edges over many further k-points) on 16 vCPUs (Intel Xeon).", "Together these used 23 vCPU-hours."]}}